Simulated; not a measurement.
{"formula": "Na3SmBr6", "space_group": "R-3", "property": "point defect", "of": {"defect": "Hf on Sm's site"}, "method": {"name": "r²SCAN+rVV10 supercell at one k-point, searched from several starting structures in PBEsol, corrected for its size, and set against HSE06's band edges", "program": "VASP 6.6.1, with our DFT code for the band edges and the permittivity, and pydefect 0.10.1 for the correction"}, "notes": ["Charges from +1 to −1 were calculated, in a supercell of 50 atoms whose images lie 10.8 Å apart. There, at one mean-value k-point, away from Γ, VASP relaxed eleven defect structures with PBEsol, and then, with r²SCAN+rVV10, the best at each charge that the defect held. A relaxation stops, often at its first step in the second functional, once it is predicted to gain under 4 meV more in the first or 8 meV in the second, and that gain is counted. One that runs out of steps may have up to 50 meV left. The size correction (after Kumagai and Oba) uses a static permittivity of 5.7 to 7.9 by axis.", "Where Hf has a partly filled d or f shell, its levels are less sure, since r²SCAN misplaces such a shell.", "The remaining notes are on the crystal's structure and ground state.", "Sm is calculated as trivalent, with its 4f electrons held in the core, so their moment and levels are left out. Its PAW file is pslibrary's, regenerated with an added f projector that was set by agreement with VASP.", "Sm's empty 4f level may really lie below the conduction band, and narrow the gap.", "The gap in r²SCAN+rVV10 is usually too narrow, unless a real 4f level lies inside it."], "caution": "Some of these results are doubtful; see the notes after them.", "values": {"host_band_gap_eV": 5.59, "stable_charges": [1, 0, -1], "transition_levels": [{"charges": "+1/0", "above_valence_band_eV": 3.91, "below_conduction_band_eV": 1.68}, {"charges": "0/-1", "above_valence_band_eV": 5.29, "below_conduction_band_eV": 0.3}], "formation_energy_with_fermi_level_at_valence_band_top_eV": {"+1": -3.17, "0": 0.73, "-1": 6.02}, "formation_energy_with_fermi_level_in_mid_gap_eV": -0.38, "growth_for_these_energies": {"favours_the_defect": "most", "chemical_potentials_from_elements_at_0_K_eV": {"Hf": -0.29, "Sm": -2.9}, "in_equilibrium_with": ["the phases into which the crystal would decompose, in its place", "solid NaBr from the Materials Project", "solid SmBr₃ from the Materials Project", "solid HfBr (structure by analogy)", "solid Na₂HfBr₆ (structure by analogy)"]}, "unpaired_electrons_outside_4f_shells": {"+1": 0, "0": 1, "-1": 2}, "capture_of_a_carrier": {"charge_before": 0, "captures": "hole", "zero_phonon_line_eV": 3.91, "relaxation_energy_eV": 0.7, "mean_phonon_energy_meV": 23, "huang_rhys_factor": 31.0, "classical_barrier_to_nonradiative_capture_eV": 3.67, "emission_peak_if_radiative_eV": 3.21, "emission_width_at_300_K_eV": 0.46}}, "structure": {"cell": {"a": 7.297, "c": 20.157}, "sites": [["Na", "3a", 0, 0, 0], ["Na", "6c", 0, 0, 0.3116], ["Sm", "3b", 0, 0, 0.5], ["Br", "18f", 0.0137, 0.3646, 0.252]], "relaxed_in": "r²SCAN+rVV10", "starting_structure": "a calculated one from the Open Quantum Materials Database"}, "ground_state": {"method": "r²SCAN+rVV10", "program": "our DFT code", "energy_above_hull_meV_per_atom": 38, "magnetic_order_without_4f_moments": "none"}, "notes_on_the_results": {"notes": ["Aligned by the mean electrostatic potential, HSE06's valence-band top lies 0.45 eV below r²SCAN+rVV10's, and its conduction-band bottom 0.29 eV above r²SCAN+rVV10's, whose gap is 4.85 eV with the supercell's settings. The 4f electrons of Sm are held in the core, so any band edge, level or trapping that they would bring is left out. Unless it is said below, a deep level stays put while those edges move, so its depth changes by that edge's shift.", "At a charge of +1, it has 6 Br at 2.61 Å, where Sm had 6 Br at 2.85 Å. At a charge of 0, with one unpaired electron and 96% of the atoms' spin on one Hf, it has 6 Br at 2.70 Å, where Sm had 6 Br at 2.85 Å. At a charge of −1, with two unpaired electrons and 88% of the atoms' spin on one Hf, it has 6 Br at 2.77 Å, where Sm had 6 Br at 2.85 Å.", "The competing phases have Sm only as trivalent, so a real phase with another valence could raise the defect's least cost. These energies put the crystal 38 meV per atom above its competing phases of other formulas, so it is taken as level with them, which narrows the chemical potentials' range or fixes them.", "At a charge of 0 the defect can capture a hole from the valence-band top, which frees 3.91 eV. The atoms then move, by 3.4 amu^½ Å in mass-weighted distance, and give 0.70 eV to phonons, so the emission peaks at 3.21 eV. Of that relaxation, 0.31 eV is the correction for the cell's size, mostly for the ions' polarisation beyond it. The motion and its forces are only those within the cell. By the forces that set off that motion, the phonons' mean energy is 23 meV, and so the Huang–Rhys factor is 31. That makes the band 0.30 eV wide at half its height in the cold, and 0.46 eV at 300 K. The two states' parabolas cross 3.7 eV up, which is the classical barrier to capture without light. Any error in HSE06's gap passes into these energies. Stiff modes rule the phonons' mean energy, so the Huang–Rhys factor is a lower bound. The hole is taken from its band's edge, though by this method it first traps itself in this crystal, by 0.85 eV, which would lower the zero-phonon line by as much. In our tests in GaN, this method's emission peaks were 0.15 to 0.9 eV too low.", "Br₂ is taken as no richer than at 1000 K and 1 bar, and all else is at 0 K. With the Fermi level less than 3.17 eV above the valence-band top its energy is below zero, so it would form until it had pushed the Fermi level back.", "By this method, the last electron at a charge of −1 is bound hardly more deeply, if at all, than one that traps itself in the perfect crystal, which gains 0.51 eV with its self-interaction avoided. So it may belong or pass to the host, and that charge may not be stable. Each charge's spin was chosen at a k-point that splits degenerate levels, and in PBEsol unless another came close there, so a higher one may be the true one. Only the nearest neighbours are listed, so longer bonds may be left out. HSE06 often makes so wide a gap too narrow, by a few tenths of an eV or, in the widest, by over 2 eV, so levels may lie further from one edge or both than is given, and one just inside the true gap may be missed. The edges' error also passes into the formation energies of charged states, and of those with a shallow or localised carrier.", "The remaining notes are on the crystal's structure and ground state.", "Another structure of this formula, one built by analogy with a form of Na₃GdBr₆, in space group R3, lies 13 meV per atom below the crystal."], "on_the_method": {"known_error": "Twenty donors' levels were 0.15 eV from measured ones on average, but the seven deeper than 0.1 eV were 0.4 off and the worst 1.4; formation energies were 0.5 eV off for Schottky and Frenkel pairs, nearly all in halides, and a like calculation of neutral oxygen vacancies was 0.8 eV off."}}, "run_times": {"this_property": ["Our DFT code, r²SCAN single point, 2 runs (10 atoms): 8 s (50 k-points) and 13 s (5×5×5 k-mesh) on 4 vCPUs (Intel Xeon).", "Our DFT code, r²SCAN single point with band energies, 4 runs (10 atoms): from 11 s (50 k-points, bands at 19 k-points) to 15 s (50 k-points, bands at 47 k-points) on 4 vCPUs (Intel Xeon), summing to 52 s.", "Our DFT code, HSE06 single point with band energies (10 atoms, 16 k-points, bands at 4 k-points): 45 s on 16 vCPUs (Intel Xeon).", "Our DFT code, r²SCAN DFPT Γ-point phonons, permittivity and Born charges with their ground state (10 atoms, 50 k-points, 72-point k-mesh for the field's response in a reduced basis, 256-point k-mesh for the sum of the electric susceptibility): 3.4 min on 16 vCPUs (Intel Xeon).", "pydefect, finite-size charge corrections, 12 runs: 2 to 4 s each on 4 vCPUs (AMD EPYC), summing to 31 s.", "Its runs, timed or not, include those on the perfect crystal, and any on an element, but not those behind its hull of competing phases."]}}